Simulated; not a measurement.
{"formula": "GaMoO4F", "space_group": "P4/nmm", "property": "band gap under pressure", "method": {"name": "r²SCAN, from cells of slightly less and more volume with the shape and atoms relaxed, at 0 K", "program": "dft", "known_error": "In our tests of r²SCAN on nine mostly stiff crystals without moments, the gap's dE/d ln V was on average 1.0 eV from the measured one and its dE/dP 7 meV per GPa, though a soft crystal's error per GPa can be many times that."}, "notes": ["The remaining notes are on the crystal's structure and ground state.", "In a wide-gap oxide of Ti, V, Nb, Ta, Mo or W, the gap in r²SCAN is typically 0 to 15% below the measured edge of absorption, by our tests."], "caution": "Some of these results are doubtful; see the notes after them.", "structure": {"origin_choice": 2, "cell": {"a": 6.774, "c": 3.977}, "sites": [["Ga", "2c", 0.25, 0.25, 0.2578], ["Mo", "2a", 0.75, 0.25, 0], ["O", "8i", 0.25, 0.5345, 0.2478], ["F", "2c", 0.25, 0.25, 0.7467]], "relaxed_in": "r²SCAN", "starting_structure": "a calculated one from the Open Quantum Materials Database"}, "values": {"gap_slope_with_pressure_meV_per_GPa": 8.3, "gap_slope_with_log_volume_eV": -0.86, "least_direct_gap_slope_with_log_volume_eV": -0.93, "hydrostatic_bulk_modulus_GPa": 104}, "ground_state": {"method": "r²SCAN", "program": "dft", "energy_above_hull_meV_per_atom": 19, "band_gap_eV": 3.42, "magnetic_order": "none"}, "notes_on_the_results": {"notes": ["With 2% less and more volume (steps of 0.02 in ln V), and the shape and atoms relaxed, the pressure changes by +2.22 and −1.93 GPa, which is a bulk modulus of 104 GPa. Each 1% of volume changes a by 0.22% and c by 0.57%.", "The r²SCAN gap changes by +15 meV when squeezed and by −19 meV when stretched, so dE/d ln V is −0.86 eV and dE/dP is 8.3 meV per GPa.", "The least direct gap changes by +17 meV when squeezed and by −21 meV when stretched, so its dE/d ln V is −0.93 eV and its dE/dP is 9.0 meV per GPa.", "A slope of under 1 eV in the volume is within the method's error, so even its sign is unsure."]}, "run_times": {"this_property": ["r²SCAN relaxation in a fixed cell, 7 runs (14 atoms, 192 k-points): from 6 s (1 step) to 12 s (5 steps) on 16 vCPUs (AMD EPYC), summing to 62 s.", "r²SCAN single point with band energies, 3 runs (14 atoms, 48 k-points, bands at 38 k-points): 10 s each on 4 vCPUs (AMD EPYC), summing to 30 s.", "Together these used 19 vCPU-minutes."]}}